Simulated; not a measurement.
{"formula": "BaS", "space_group": "Fm-3m", "property": "point defect", "of": {"defect": "La on Ba's site"}, "method": {"name": "HSE06 supercell at one k-point, with the atoms held where r²SCAN+rVV10 left them after a search in PBEsol, and corrected for its size", "program": "VASP 6.6.1, with our DFT code for the band gap and the permittivities, and pydefect 0.10.1 for the correction"}, "notes": ["Charges from +1 to −1 were calculated, in a supercell of 54 atoms whose images lie 13.6 Å apart. There, at one mean-value k-point, away from Γ, VASP relaxed nine defect structures with PBEsol, and then, with r²SCAN+rVV10, the best at each charge that the defect held. A relaxation stops, often at its first step in the second functional, once it is predicted to gain under 4 meV more in the first or 8 meV in the second, and that gain is counted. One that runs out of steps may have up to 50 meV left. The size correction (after Kumagai and Oba) uses a static permittivity of 12.7.", "Only the nearest neighbours are listed, so longer bonds may be left out.", "The remaining notes are on the crystal's structure and ground state.", "The gap in r²SCAN+rVV10 is typically 20 to 30% too narrow, by our tests."], "caution": "Some of these results are doubtful; see the notes after them.", "values": {"host_band_gap_eV": 3.12, "stable_charges": [1, 0], "transition_levels": [{"charges": "+1/0", "above_valence_band_eV": 3.08, "below_conduction_band_eV": 0.04, "kind": "shallow donor"}]}, "structure": {"cell": {"a": 6.392}, "sites": [["Ba", "4a", 0, 0, 0], ["S", "4b", 0.5, 0.5, 0.5]], "relaxed_in": "r²SCAN+rVV10", "starting_structure": "a measured one from the Crystallography Open Database"}, "ground_state": {"method": "r²SCAN+rVV10", "program": "our DFT code", "energy_above_hull_meV_per_atom": 0, "magnetic_order": "none"}, "notes_on_the_results": {"notes": ["VASP then ran HSE06 on two of the defect's structures and on the perfect cell, with the atoms held. Those are the states that were stable in r²SCAN or might become so, with any other spin that lay lowest in PBEsol but that neither of the two could hold, and the hybrid hasn't tested any other charge. The valence-band top is the perfect cell's highest level, moved by r²SCAN's step from its k-point to the true top, and the gap of 3.1 eV is HSE06's by our DFT code.", "As the Fermi level rises through the gap, the defect's charge goes from +1 to 0. (+1/0) is shallow: no deeper state of its electron was found, and a hydrogen-like model with a calculated band mass of 0.42 free-electron masses binds it by roughly 0.035 eV. No negative state was found to be stable in the gap.", "Counting from the valence-band top, the study from r²SCAN+rVV10's energies, in the same gap, has (+1/0) shallow, about 0.035 eV from the conduction-band bottom by a hydrogen-like model.", "At a charge of +1, it has 6 S at 2.97 Å, where Ba had 6 S at 3.20 Å.", "In HSE06 some of the charge is in a band at a charge of 0, so that state is left out.", "Where La has a partly filled d or f shell, its levels are less sure, since its structures and spins come from semilocal functionals, and a hybrid too can misplace such a shell. At a charge of −1 the extra electrons spread widely from each of the search's usual starting structures that settled in PBEsol, whose conduction band lies too low. So three distorted starting structures were relaxed again at a k-point where that band lies 0.26 eV higher. None gave a settled structure with those electrons localised in the gap. A DX centre isn't ruled out.", "These further numbers aren't settled. A state at a charge of 0 isn't counted, since some of the charge is in a band. If it is counted, then by HSE06's own states, at +1 and 0, (+1/0) lies 0.01 eV inside the conduction band. The energy of so spread an electron depends on the cell. At its one k-point, the perfect crystal's lowest empty level lies 0.27 eV above the conduction-band bottom, and the electron gains up to 0.07 eV by exchange with itself.", "A shallow level's depth isn't the hybrid's own, since the model takes its mass and permittivity from the study in r²SCAN. HSE06 often makes so wide a gap too narrow, by a few tenths of an eV or, in the widest, by over 2 eV, so levels may lie further from one edge or both than is given, and one just inside the true gap may be missed."], "on_the_method": {"known_error": "Twenty donors' levels were 0.13 eV from measured ones on average, but the eight deeper than 0.1 eV were 0.3 off and the worst 1.2."}}, "run_times": {"this_property": ["Our DFT code, r²SCAN single point, 2 runs (2 atoms): 4 s (5×5×5 k-mesh) and 4 s (8×8×8 k-mesh) on 4 vCPUs (AMD EPYC).", "Our DFT code, r²SCAN single point with band energies, 3 runs (2 atoms, 5×5×5 k-mesh): from 3 s (bands at 6 k-points) to 5 s (bands at 47 k-points) on 4 vCPUs (AMD EPYC), summing to 12 s.", "Our DFT code, HSE06 single point with band energies (2 atoms, 5×5×5 k-mesh, bands at 2 k-points): 10 s on 16 vCPUs (Intel Xeon).", "Our DFT code, r²SCAN single point with band energies (2 atoms, 7×7×7 k-mesh, bands at 4 k-points): 4 s on 4 vCPUs (Intel Xeon).", "Our DFT code, r²SCAN DFPT Γ-point phonons, permittivity and Born charges with their ground state (2 atoms, 6×6×6 k-mesh, further k-points of its own for the field's response): 11 s on 4 vCPUs (Intel Xeon).", "pydefect, finite-size charge corrections, 9 runs: 1 to 2 s each on 4 vCPUs (AMD EPYC), summing to 16 s.", "Its runs, timed or not, include those on the perfect crystal, and the semilocal search for the defect's structures."]}}